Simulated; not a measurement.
{"formula": "SrSnO3", "space_group": "Imma", "property": "point defect", "of": {"defect": "Co on Sn's site"}, "method": {"name": "HSE06 supercell at one k-point, with the atoms relaxed from where r²SCAN left them after a search in PBEsol, and corrected for its size", "program": "VASP 6.6.1, with our DFT code for the band gap and the permittivities, and pydefect 0.10.1 for the correction", "known_error": "Twelve levels of V to Ni in five semiconductors, none an oxide or halide, lay 0.2 eV too near the valence band on average and up to 0.75; those tests had no relaxation in the hybrid."}, "notes": ["Charges from +3 to −3 were calculated, in a supercell of 60 atoms whose images lie 9.9 Å apart. There, at one mean-value k-point, away from Γ, VASP relaxed 47 defect structures with PBEsol, and then, with r²SCAN, the best at each charge that the defect held. A relaxation stops, often at its first step in the second functional, once it is predicted to gain under 4 meV more in the first or 8 meV in the second, and that gain is counted. One that runs out of steps may have up to 50 meV left. The size correction (after Kumagai and Oba) uses a static permittivity of 13 to 22 by axis.", "The remaining notes are on the crystal's structure and ground state.", "The gap in r²SCAN is typically 20 to 30% too narrow, by our tests."], "caution": "Some of these results are doubtful; see the notes after them.", "structure": {"cell": {"a": 5.717, "b": 8.051, "c": 5.763}, "sites": [["Sr", "4e", 0, 0.25, 0.4927], ["Sn", "4a", 0, 0, 0], ["O", "4e", 0, 0.25, 0.9268], ["O", "8g", 0.25, 0.0402, 0.25]], "relaxed_in": "r²SCAN", "starting_structure": "a calculated one from the Materials Project"}, "values": {"stable_charges": null, "transition_levels": null}, "ground_state": {"method": "r²SCAN", "program": "our DFT code", "energy_above_hull_meV_per_atom": 0, "magnetic_order": "none"}, "notes_on_the_results": {"notes": ["The perfect crystal gains by a distortion that a defect or a carrier set off in another calculation, so it is probably unstable at 0 K, and these numbers are for the undistorted form.", "VASP then relaxed the perfect cell and seven of the defect's structures in HSE06, on the same lattice. The perfect cell's atoms hardly moved. The valence-band top is the perfect cell's highest level, moved by r²SCAN's step from its k-point to the true top, and the gap of 3.5 eV is HSE06's by our DFT code. These values leave out spin–orbit coupling, which hardly changes the ground state's gap.", "With r²SCAN, VASP also ran the states that are stable or nearly so in a larger supercell, of 130 atoms whose images lie 12.7 Å apart, but at a charge of +2, a carrier that was held in the first cell didn't stay localised there. So they all keep the first cell's energies, of which that state's is less sure than usual.", "Its levels in HSE06 aren't settled, since not every run finished soundly.", "Counting from the valence-band top, the study from r²SCAN's energies, in the same gap, has (+2/+1) at 0.59 eV; (+1/0) at 1.18 eV; (0/−1) at 1.73 eV; (−1/−2) at 2.98 eV.", "These further numbers aren't settled. By HSE06's own states, at +3, 0, −1 and −2, (+3/0) lies 0.44 eV above the valence-band top, (0/−1) lies 0.91 eV above the valence-band top and (−1/−2) lies 1.02 eV below the conduction-band bottom.", "Another form of this crystal is 4 meV per atom lower, so this one may be unstable to a distortion that this supercell can't hold."]}, "run_times": {"this_property": ["Our DFT code, r²SCAN single point (10 atoms, 4×4×4 k-mesh): 7 s on 4 vCPUs (AMD EPYC).", "Our DFT code, HSE06 single point with band energies (10 atoms, 4×4×4 k-mesh, bands at 1 k-point): 32 s on 16 vCPUs (AMD EPYC).", "Our DFT code, r²SCAN single point with band energies (10 atoms, 5×5×5 k-mesh, bands at 4 k-points): 8 s on 4 vCPUs (AMD EPYC).", "Our DFT code, r²SCAN DFPT Γ-point phonons, permittivity and Born charges with their ground state (10 atoms, 5×5×5 k-mesh, further k-points of its own for the field's response): 25 s on 16 vCPUs (AMD EPYC).", "pydefect, finite-size charge corrections, 60 runs: 2 to 3 s each on 4 vCPUs, summing to 2.4 min.", "Its runs, timed or not, include those on the perfect crystal, and the semilocal search for the defect's structures."]}}